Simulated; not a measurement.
{"formula": "NiSnS", "space_group": "Pca2_1", "property": "Bader charges", "method": {"name": "r²SCAN, with Bader's analysis of the density", "program": "our DFT code", "known_error": "In our tests on over 100 crystals, our DFT code's and VASP's mean charges of an element differed by 0.01 e in the median, and by about 0.3 e at most, in perchlorates, where our DFT code's match a calculation with all the electrons."}, "notes": ["A Bader charge is not an oxidation state: in a salt it's usually smaller, and in an alloy it also counts how the atoms share the space.", "Our own script averages the atoms' charges, and gives any maximum of the density on a bond between two like atoms of a non-metal or metalloid to those atoms.", "Electrons between the atoms, as in an electride, count as an atom's unless the density has a maximum there.", "The values leave out spin–orbit coupling."], "caution": "The crystal's structure or ground state is in some doubt; see the notes after the results.", "values": {"mean_charges_e": {"Ni": 0.07, "Sn": 0.7, "S": -0.77}, "mean_basin_volumes_Å3": {"Ni": 12.5, "Sn": 19.5, "S": 19.0}}, "structure": {"cell": {"a": 5.903, "b": 5.883, "c": 5.884}, "sites": [["Ni", "4a", 0.0193, 0.219, 0], ["Sn", "4a", 0.1227, 0.6324, 0.1163], ["S", "4a", 0.1266, 0.1219, 0.366]], "relaxed_in": "r²SCAN", "starting_structure": "a calculated one from the Alexandria database"}, "ground_state": {"method": "r²SCAN", "program": "our DFT code", "energy_above_hull_meV_per_atom": 6, "magnetic_order": "none"}, "notes_on_the_results": {"notes": ["The remaining notes are on the crystal's structure and ground state.", "The crystal lies 6 meV per atom above another structure of this formula, one built by analogy with a form of PtSnS, in space group P2_13.", "The ground state's bands, in r²SCAN, touch or overlap only slightly, and that functional can close a real gap."]}, "run_times": {"this_property": ["Our DFT code, r²SCAN single point with Bader charges (12 atoms, 432 k-points): 75 s on 4 vCPUs (AMD EPYC)."]}}